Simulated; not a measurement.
{"formula": "TbOs2Si2", "space_group": "I4/mmm", "property": "relaxed structure and formation energy", "method": {"name": "r²SCAN", "program": "our DFT code", "known_error": "On compounds of trivalent lanthanides with 4f in the core in our tests, it missed measured volumes by 1.5% and five formation enthalpies by 0.1 eV per atom on average. Its competing phases and elements may have used one too. Put on one zero, their energies agreed within 0.13 meV per atom in nine of ten, but about one magnetic run in fifty ended in another state."}, "notes": ["A learned potential took the relaxation's first steps, and DFT finished it. No distortion of lower symmetry was looked for, except any that an order of spins or orbitals brings, so the crystal may be unstable against one.", "The values with spin–orbit coupling rest on a further run, with no atom moved. All the others leave it out. The coupling's change in the states at the Fermi level is from a coarse mesh of k-points, which in our tests left it up to 0.06 per eV per atom off.", "The hull is built from a list of measured and predicted phases of these elements, in the same method. Most of those were relaxed by a learned potential and then loosely by DFT, which in a few left the potential's cell as it was.", "The states at the Fermi level are averaged over about 0.1 eV.", "The formation energy is relative to hcp Tb (taken without spin, though weak 5d moments would lower it by about 20 meV per atom), hcp Os and diamond Si.", "Our list of phases has no other structure of this formula, so none was compared.", "Tb is calculated as trivalent, with its 4f electrons held in the core, so their moment and levels are left out. Its PAW file is pslibrary's, regenerated with an added f projector that was set by agreement with VASP.", "Holding 4f in the core leaves false steps in formation energy from one lanthanide to the next. The energy above the hull mostly cancels these steps. A frozen 4f shell overstates the lanthanides' contraction. In our r²SCAN tests against measured cells, insulators' volumes were typically 2% too large with Pr or Nd and 1 to 2% too small with Dy to Tm, against 0.5% too large with Y, La or Lu.", "Its values with spin–orbit coupling are our DFT code's without it, plus the changes that VASP finds in r²SCAN, since our DFT code can't add it with our PAW files that hold 4f electrons in the core."], "structure": {"cell": {"a": 4.166, "c": 9.625}, "sites": [["Tb", "2a", 0, 0, 0], ["Os", "4d", 0, 0.5, 0.25], ["Si", "4e", 0, 0, 0.3701]], "relaxed_in": "r²SCAN", "before_relaxation": {"source": "a measured one from the Crystallography Open Database", "space_group": "I4/mmm", "cell": {"a": 4.122, "c": 9.675}, "sites": [["Tb", "2a", 0, 0, 0], ["Os", "4d", 0, 0.5, 0.25], ["Si", "4e", 0, 0, 0.3783]]}}, "values": {"formation_energy_eV_per_atom": -0.797, "energy_above_hull_meV_per_atom": 0, "band_gap_eV": 0.0, "states_at_fermi_level_per_eV_per_atom": 0.5, "unenhanced_sommerfeld_coefficient_mJ_per_K2_per_mol_of_atoms": 1.18, "density_g_per_cm3": 11.84, "volume_Å3_per_atom": 16.7, "magnetic_order_without_4f_moments": "none", "formation_energy_with_spin_orbit_eV_per_atom": -0.796, "band_gap_with_spin_orbit_eV": 0.0, "states_at_fermi_level_with_spin_orbit_per_eV_per_atom": 0.51, "dimensions_of_bonding": 3, "is_polar": false, "nearest_neighbours_Å": {"Os–Si": 2.38, "Tb–Os": 3.18}, "neighbours": {"Tb": "8 Os at 3.18 Å and 8 Si at 3.20 Å [2 more Si at 3.56 Å]", "Os": "4 Si at 2.38 Å, 4 Os at 2.95 Å and 4 Tb at 3.18 Å", "Si": "4 Os at 2.38 Å, 1 Si at 2.50 Å and 4 Tb at 3.20 Å [1 more Tb at 3.56 Å]"}, "lowest_mixture_of_other_formulas": [{"formula": "Tb2Os3Si5", "space_group": "P4/mnc", "share_of_atoms": 0.667, "formation_energy_eV_per_atom": -0.793, "structure_is_from": "the Materials Project"}, {"formula": "Tb3Os2Si3", "space_group": "Cmcm", "share_of_atoms": 0.178, "formation_energy_eV_per_atom": -0.839, "structure_is_by_analogy": true}, {"formula": "Os", "share_of_atoms": 0.156}], "energy_above_that_mixture_meV_per_atom": -119}, "measured": ["Measured at an unlisted temperature: a = 4.122 Å and c = 9.675 Å (Kolenda et al., Journal of Alloys and Compounds 305, 153, 2000; COD 1521444). The relaxed volume is 1.6% larger. In the measured cell, the relaxed fractional coordinates put every atom within 0.08 Å of its measured place. One Si atom's nearest Si in the measured crystal lies at 2.35 Å, and in the relaxed one those two lie 2.50 Å apart. Either the calculation or the measurement may be at fault, since published coordinates are often much less sure than the cell.", "The measured magnetic order of its Tb atoms is antiferromagnetic, in an incommensurate sine wave, k = (0.3138, 0, 0), at 1.5 K, by neutron diffraction (Kolenda et al., Journal of Alloys and Compounds, 2000). The calculation holds the 4f electrons of Tb in the core, and so leaves out their moments.", "The measured Néel temperature of its Tb atoms is 45 K, by neutron diffraction (Kolenda et al., Journal of Alloys and Compounds, 2000). The calculation holds the 4f electrons of Tb in the core, and so leaves out their moments.", "The measured direction of the moments of its Tb atoms is along c, at 1.5 K, by neutron diffraction (Kolenda et al., Journal of Alloys and Compounds, 2000). The calculation holds the 4f electrons of Tb in the core, and so leaves out their moments.", "A real order can be non-collinear, or repeat over a longer distance than any of the few arrangements that are calculated.", "Measured: volume 16.62 Å³/atom (diffraction)."], "notes_on_the_results": {"notes": ["The relaxed crystal is itself among the listed phases, one from the Materials Project, and the Materials Project or the COD lists a sample in its space group.", "No lower state came from starting with parallel or opposed spins."]}, "run_times": {"relaxation_and_ground_state": ["Our DFT code, r²SCAN single point, 13 runs: from 5 s (5 atoms, 400 k-points, light settings) to 16 s (10 atoms, 196 k-points, spin-polarised, light settings) on 4 vCPUs (AMD EPYC), summing to 2.1 min.", "Our DFT code, r²SCAN relaxation, 2 runs (5 atoms): 10 s (512 k-points, 5 steps) and 13 s (1,125 k-points, 4 steps) on 4 vCPUs (AMD EPYC).", "Our DFT code, r²SCAN single point with band energies (5 atoms, 512 k-points, bands at 284 k-points): 11 s on 4 vCPUs (AMD EPYC)."]}}